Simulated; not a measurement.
{"formula": "TlGaUBr6", "space_group": "P-31c", "property": "electric field gradients and quadrupole couplings", "method": {"name": "r²SCAN+U (U = 1 eV on uranium)", "program": "dft", "known_error": "In our tests on 74 crystals, none a known magnet or with a U, 83 quadrupole couplings lay typically 10% from the measured ones, but small ones can be far off, and in four salts with nearly degenerate d orbitals Fe's Mössbauer splittings were mostly 1.6 to 3 times too large."}, "notes": ["The gradients are for atoms at rest. Vzz is the tensor's principal value of largest size. A coupling is the size of eQVzz/h, for the isotope's tabulated quadrupole moment Q (Stone, IAEA, INDC(NDS)-0833, 2021).", "Spin–orbit coupling is left out, which can move the gradients at and beside Tl and U. In our tests it moved some heavy elements' by next to nothing, and Bi's in Bi₂Se₃ by over half.", "We haven't compared a gradient at Tl with measurement, so the known error doesn't cover it.", "The gradients are those of the magnetic state, whose order, uneven filling of the orbitals or slight distortion can give a site a gradient or an asymmetry that the structure's symmetry forbids. Where it makes a site's atoms differ, the largest is given. An NQR line leaves out the hyperfine field of that order, which would split it.", "The remaining notes are on the crystal's structure and ground state.", "The ground state's moments on uranium are the spins alone, without the orbital moments that spin–orbit coupling brings. The real moments on uranium, and their order, may be quite different, or they may vanish.", "In our tests on UO₂, CeO₂ and CeF₃, the gap in r²SCAN+U was about 1 to 3 eV too narrow (against the measured gaps in Chen and Kaltsoyannis, J. Phys. Chem. C 126, 11426, 2022; Lukens et al., Chemical Science, 2023; and Itoh et al., Journal of Luminescence, 2009).", "With spin–orbit coupling a gap in r²SCAN+U is usually too narrow, so it needn't be nearer the real one than the gap without.", "r²SCAN+U can choose the wrong magnetic order, or give one to a crystal that really has none."], "caution": "The crystal's structure or ground state is in some doubt; see the notes after the results.", "values": {"sites": {"Tl": {"Vzz_1e21_V_per_m2": 1.73, "asymmetry": 0.0}, "Ga": {"Vzz_1e21_V_per_m2": 0.5, "asymmetry": 0.0, "isotope": "69Ga", "quadrupole_coupling_size_MHz": 2.05, "highest_NQR_line_MHz": 1.03}, "U": {"Vzz_1e21_V_per_m2": null}, "Br": {"Vzz_1e21_V_per_m2": -9.4, "asymmetry": 0.68, "Vzz_axis": "at 82° to its shortest bond (to U)", "isotope": "79Br", "quadrupole_coupling_size_MHz": 70.2, "highest_NQR_line_MHz": 37.7}}}, "structure": {"cell": {"a": 7.717, "c": 13.565}, "sites": [["Tl", "2b", 0, 0, 0], ["Ga", "2c", "1/3", "2/3", 0.25], ["U", "2d", "2/3", "1/3", 0.25], ["Br", "12i", 0.0291, 0.3795, 0.6311]], "relaxed_in": "r²SCAN+U (U = 1 eV on uranium)", "starting_structure": "a calculated one from the Alexandria database"}, "ground_state": {"method": "r²SCAN+U", "program": "dft", "energy_above_hull_meV_per_atom": 107, "magnetic_order": "ferromagnetic", "kind_of_order_is_decided_in_this_method": false}, "notes_on_the_results": {"notes": ["In 10²¹ V/m², Vzz comes out as +8.96 (asymmetry 0.00) at U. That isn't given as a value, since the f shell may be partly filled, and this calculation can't be relied on for which of its orbitals are filled.", "By Löwdin's projections, Br's p orbital along the axis of Vzz holds 1.84 electrons, and the two across it 1.72 each on average. These counts move charge from anions to cations, so they compare only between sites with like neighbours, and to about 0.03 electron. In our tests an imbalance of under 0.2 electron followed the gradient poorly.", "The remaining notes are on the crystal's structure and ground state.", "The magnetic order is undecided, since the lowest states are too close to rank with confidence. The spins lie 7.7 Å or more apart and hardly couple, so they would be paramagnetic at all but the lowest temperatures.", "The gap depends on the order: in r²SCAN+U and on the same k-points, another state, with opposed spins and no net moment, has a gap that is 0.14 eV wider.", "The electrons with a U may settle in several states, and this is the lowest that a search found in this cell."]}, "run_times": {"this_property": ["r²SCAN+U single point with electric field gradients (18 atoms, 75 k-points, spin-polarised): 37 s on 16 vCPUs (Intel Xeon).", "r²SCAN+U single point (18 atoms, 75 k-points, spin-polarised): 44 s on 16 vCPUs (Intel Xeon).", "Together these used 22 vCPU-minutes."]}}